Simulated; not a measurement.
{"formula": "KPu2Br6", "space_group": "P-31m", "property": "magnetic ordering temperature, exchange couplings and magnons", "method": {"name": "r²SCAN+U (U = 1 eV on Pu) fit to collinear orders' energies, with a classical Monte Carlo", "program": "The DFT code and UppASD 6.0.2", "known_error": "Our tests had too few crystals with such spins to give its error."}, "notes": ["These values belong to the calculated collinear order, which may well not be the real one, and another order would have others.", "The couplings are from the energies of collinear orders, with the relaxed crystal held. 12 runs were made, in cells of up to 18 atoms. The k-meshes have 30 to 64 points. The order's distortion, which is averaged out of the structure, is left out of these runs too. It lowers the calculated order, so the model can understate that order's stability and its ordering temperature.", "The Curie–Weiss temperature is much rougher than an ordering temperature, and can have the wrong sign where couplings compete.", "With the same couplings, quantum spins S would have mean-field and Curie–Weiss temperatures (S + 1)/S times as large as these classical ones.", "With a U the couplings and magnons may still be too strong. Classical spins order too low, which can hide that in the temperature.", "The remaining notes are on the crystal's structure and ground state.", "In our tests, r²SCAN+U put plutonium's dihalides, Pu₂Cl₅ and Pu₂Br₅ 40 to 110 meV per atom below mixtures of the metal and the trihalide. That is doubtful, since a study of the phase diagram of Pu and PuCl₃ found no lower chloride (Los Alamos report LADC-5728).", "An order of f orbitals can distort a crystal far more here than it really does.", "r²SCAN+U can choose the wrong magnetic order, or give one to a crystal that really has none."], "caution": "Some of these results are doubtful; see the notes after them.", "values": {"curie_temperature_K": null}, "structure": {"cell": {"a": 7.634, "c": 7.008}, "sites": [["K", "1a", 0, 0, 0], ["Pu", "2d", "1/3", "2/3", 0.5], ["Br", "6k", 0.3633, 0, 0.261]], "relaxed_in": "r²SCAN+U (U = 1 eV on Pu)", "starting_structure": "a calculated one from the Alexandria database"}, "ground_state": {"method": "r²SCAN+U", "program": "dft", "energy_above_hull_meV_per_atom": 0, "magnetic_order": "ferromagnetic", "kind_of_order_is_decided_in_this_method": false}, "notes_on_the_results": {"notes": ["Because of the f moments of Pu, none of the figures below is given as a value.", "They are fitted to E = −Σ J e·e over pairs of unit vectors, so a positive J favours parallel spins. There are 5 couplings, out to 8.8 Å, which take in those of longer bonds. Of the couplings, 2 are too small to tell from none, and taken as none. The fit misses the energies by 0.21 meV per spin, where those energies span 63 meV per spin. The spins are Pu 5.5 μB, by the orders' net moments. Spin–orbit coupling is left out, and the functional describes the f moments of Pu badly, so what follows may be far from the truth.", "The chief couplings in meV, each with the first atom's number of such neighbours: Pu–Pu +2.2 (3 at 4.41 Å), −0.30 (6 at 7.63 Å), +18.7 (3 at 8.81 Å).", "All of one atom's couplings add up to: Pu +60.9 meV.", "In the model this order is stable against every small turn, so no spiral, canting or other order lies lower.", "In a classical Monte Carlo (UppASD) it orders at 133 K, against 236 K in mean field. In one direction its order has next to no stiffness, since its layers or chains are hardly coupled or since couplings cancel, and a lone layer or chain of such spins never quite orders. So the Monte Carlo's figure is only an estimate: the temperature at which the order spreads across the finite sample that was simulated, or across one of its layers. Whether and where the real crystal orders would depend on its anisotropy and on quantum fluctuations, which are left out. The Curie–Weiss temperature is +236 K for these classical spins.", "Magnons, by UppASD's linear spin-wave theory without anisotropy: their band is 46 meV wide, and the long waves depend too much on distant couplings to be settled.", "The remaining notes are on the crystal's structure and ground state.", "The ground state's moments on plutonium are the spins alone, without the orbital moments that spin–orbit coupling brings. The real moments on plutonium, and their order, may be quite different, or they may vanish.", "The magnetic order is undecided, since the lowest states are too close to rank with confidence.", "An order of the f orbitals strains the crystal by up to 1.5% and shifts atoms by up to 0.05 Å, which is averaged out in the structure that is given."]}, "run_times": {"this_property": ["r²SCAN+U single point, 5 runs (spin-polarised): from 98 s to 6.8 min (both of those: 18 atoms, 32 k-points) on 4 vCPUs, summing to 19 min.", "r²SCAN+U single point, 7 runs (18 atoms, spin-polarised): from 37 s to 3.1 min (both of those: 36 k-points) on 16 vCPUs, summing to 8.6 min.", "UppASD, classical Heisenberg Monte Carlo temperature scan with the model's ground state and spin waves (2 spins and 12 couplings per cell, supercells of some thousands of spins): 28 s on 16 vCPUs (AMD EPYC).", "Together these used 3.7 vCPU-hours."]}}